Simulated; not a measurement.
{"formula": "Y7Rh3", "space_group": "P6_3mc", "property": "surface energy and work function", "of": {"face": "(1 0 -1 0)", "termination": "Y, with 2 Y at 0.35 Å beneath it as cut"}, "method": {"name": "r²SCAN on a slab", "program": "dft", "known_error": "In our r²SCAN tests on four faces of Fe and Ni, work functions were 0.25 to 1.0 eV too low, and Fe's mean surface energy matched measurement; other magnets' are untested."}, "notes": ["The slab was started in the crystal's magnetic order, and no other was tried at the face.", "The surface stress is rough: in our test on one face of a metal, it went from 0.8 to 1.9 N/m with the mesh and the thickness.", "The cut breaks 13.1 Y–Rh (2.87 to 3.48 Å) and 13.1 Y–Y (3.42 to 3.67 Å) bonds per nm², for the two new faces together.", "The slab is bare and stoichiometric. A learned potential (PET-OMat) chose its cut and starting positions, from which r²SCAN relaxed it. A reconstruction may have been missed, and no other thickness was tried.", "The remaining notes are on the crystal's structure and ground state.", "A real form can lie above another if it is made at high pressure or temperature. DFT can also misrank two forms, as r²SCAN puts rutile above anatase, and hcp Co above bcc."], "caution": "The crystal's structure or ground state is in some doubt; see the notes after the results.", "structure": {"cell": {"a": 9.823, "c": 6.229}, "sites": [["Y", "2b", "1/3", "2/3", 0], ["Y", "6c", 0.1246, 0.8754, 0.2037], ["Y", "6c", 0.4582, 0.5418, 0.5208], ["Rh", "6c", 0.1892, 0.8108, 0.7798]], "relaxed_in": "r²SCAN", "starting_structure": "a calculated one from the Materials Project", "slab": {"atoms": 40, "thickness_A": 17.0, "surface_cell": {"a": 6.23, "b": 9.82, "gamma": 90.0}}}, "values": {"surface_energy_J_per_m2": 1.05, "work_function_eV": 2.89, "tensile_surface_stress_averaged_over_directions_N_per_m": 0.4, "outer_atoms_move_out_from_slab_middle_A": {"Y": -0.03}}, "ground_state": {"method": "r²SCAN", "program": "dft", "energy_above_hull_meV_per_atom": 6, "magnetic_order": "ferromagnetic"}, "notes_on_the_results": {"notes": ["The remaining notes are on the crystal's structure and ground state.", "The crystal lies 6 meV per atom above another structure of this formula, one built by analogy with a form of Pr₇Ru₃, in space group Pnma.", "DFT often gives a metal weak moments that the real one lacks, so this one's may not be real."]}, "run_times": {"this_property": ["The learned potential PET-OMat, first guess at the structure, which DFT may not use (20 atoms): 8 s on 4 vCPUs (AMD EPYC).", "The learned potential PET-OMat, screening and relaxations of candidate slabs, 3 runs (at most 96 atoms): from 59 s (1 face) to 6.2 min (11 faces) on 16 vCPUs (AMD EPYC), summing to 8.9 min.", "r²SCAN relaxation in a fixed cell, 3 runs (spin-polarised, cell with vacuum): from 9 s (40 atoms, 16 k-points, 5 steps) to 23 s (60 atoms, 16 k-points, 6 steps) on one H100 GPU, summing to 46 s.", "r²SCAN single point, 3 runs (spin-polarised): from 3.7 min (20 atoms, 432 k-points) to 8.1 min (40 atoms, 54 k-points, cell with vacuum) on 16 vCPUs, summing to 18 min.", "r²SCAN single point, 2 runs (spin-polarised): 8 s (40 atoms, 36 k-points, cell with vacuum) and 13 s (20 atoms, 468 k-points) on one H100 GPU.", "r²SCAN single point (60 atoms, 36 k-points, spin-polarised, cell with vacuum): 7.5 min on 32 vCPUs (AMD EPYC).", "r²SCAN relaxation in a fixed cell (80 atoms, 12 k-points, spin-polarised, cell with vacuum, 6 steps): 13 min on 32 vCPUs (AMD EPYC).", "r²SCAN relaxation in a fixed cell (60 atoms, 16 k-points, spin-polarised, cell with vacuum, 6 steps): 14 min on 16 vCPUs (AMD EPYC).", "r²SCAN single point, 3 runs (spin-polarised): from 4.3 min (40 atoms, 264 k-points) to 24 min (80 atoms, 24 k-points, cell with vacuum) on 16 vCPUs (AMD EPYC), summing to 46 min.", "Together these used 34 vCPU-hours and 67 s of an H100.", "These runs were for 5 cuts of its faces together."]}}